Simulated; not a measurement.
{"material": "amorphous Al₀.₉Si₀.₁O₀.₉₄N₀.₄ on GaN", "family": "amorphous insulators on GaN and silicon carbide", "design": {"channel": "GaN", "host": "Al", "guest": "Si", "share": 0.1, "nitrogen": 0.3}, "what": "one periodic stack of amorphous Al₀.₉Si₀.₁O₀.₉₄N₀.₄ and GaN(0001), with two interfaces", "formula": "Al52Ga120H18N146O60Si6", "method": "Quenched from the melt with the learned potential PET-MAD, and partly relaxed in r²SCAN with the channel's inner planes held. The barriers use this stack's line-up, HSE06 edges for the channel, and dielectric-dependent PBE0 edges for the vibrating glass. The channel is two mirrored halves, whose backs are capped with hydrogen and face each other across a gap.", "check_against_measurements": {"summary": "Barriers for holes were compared with 18 photoemission values from three groups, mostly of simple oxides on GaN. A change of insulator within one group's values was 0.63 eV off, against 1.03 eV for predicting no change, but among the metal oxides alone it was hardly better than predicting no change. Barriers for electrons failed the same check (1.6 eV off, no better than no change), and oxynitrides, the interface's own dipole and the other properties are unchecked.", "properties": {"barrier for holes": {"bar": "missed, with an error in a change of 0.63 eV, where 0.5 was allowed and predicting no change gives 1.03", "least_change_taken_as_resolved": "0.65 eV"}}, "failed": {"barrier for electrons": "an error in a change of 1.63 eV, against a bar of 0.50 and 1.60 for predicting no change"}}, "known_limit": "Against 12 measured cases on GaN and SiC, ten of this method's conduction edges were within about 0.8 eV, as often high as low. MgO's was about 3 eV too low, and that of an oxide of Al and Ti 1.5 eV too high. So a change in the barrier for electrons between insulators was no better than predicting none.", "caveats": ["By our own rule, a cell is partly crystallised if its cations' strongest Bragg peak is over half a perfect crystal's. Glassy ones have 0.15 to 0.4 of it, and some lie between.", "The hybrid's gaps of these glasses can miss those of real films by about 2 eV either way. Silica's is 9.9 eV against a measured 8.9 (Afanas'ev and Stesmans, 2000), and MgO's barriers on GaN are 2.3 eV for holes and 0.1 for electrons, against a measured 1.2 and 2.8 (Supardan and colleagues, 2019)."], "against_photoemission": "This very pair wasn't compared. In the check's Al₂O₃ on GaN, the insulator's conduction edge over the channel's valence edge is 0.13 eV above the median of 3 series of measurements (whose values span 0.8 eV), and the barrier for holes is within 0.1 eV of the median of 2 series of measurements (whose values span 0.8 eV). Nitrogen moves the valence edge, and this design may miss by another amount.", "quench_ps": 13.8, "partly_crystallised": false, "strongest_bragg_peak_of_the_cations": 0.191, "barriers_ev": {"electrons": 2.668, "holes": -0.209}, "r2scan_gap_at_one_k_point_ev": 0.556, "largest_force_left_ev_angstrom": 0.053, "structure_from_learned_potential": {"lattice_angstrom": [[9.567, 5.524, 0.0], [-9.567, 5.524, 0.0], [0.0, 0.0, 45.812]], "sites_fractional": [["Ga", 0.0071, 0.5043, 0.6128], ["Ga", 0.1689, 0.8436, 0.611], ["Ga", 0.9975, 0.0, 0.6082], ["Ga", 0.1697, 0.3333, 0.6101], ["Ga", 0.3354, 0.6641, 0.6133], ["Ga", 0.3347, 0.1723, 0.6145], ["Ga", 0.5047, 0.5054, 0.6153], ["Ga", 0.6632, 0.8331, 0.6093], ["Ga", 0.5035, 0.0064, 0.6149], ["Ga", 0.6722, 0.3332, 0.6137], ["Ga", 0.8367, 0.6686, 0.6103], ["Ga", 0.8344, 0.1656, 0.6107], ["N", 0.1715, 0.6741, 0.5998], ["N", 0.3391, 0.0076, 0.5993], ["N", 0.1678, 0.1656, 0.5977], ["N", 0.3367, 0.5004, 0.5982], ["N", 0.4947, 0.8355, 0.5991], ["N", 0.5053, 0.3373, 0.6008], ["N", 0.6695, 0.668, 0.5982], ["N", 0.832, 0.0004, 0.5958], ["N", 0.6677, 0.1669, 0.5986], ["N", 0.837, 0.5003, 0.5987], ["N", 0.0008, 0.8346, 0.5965], ["N", 0.0024, 0.336, 0.598], ["Ga", 0.1676, 0.6676, 0.5562], ["Ga", 0.3351, 0.0018, 0.5563], ["Ga", 0.1678, 0.1667, 0.5552], ["Ga", 0.3346, 0.5005, 0.5558], ["Ga", 0.4983, 0.8342, 0.556], ["Ga", 0.5009, 0.3342, 0.557], ["Ga", 0.6666, 0.6662, 0.5556], ["Ga", 0.8329, 0.0003, 0.5542], ["Ga", 0.6661, 0.1665, 0.5559], ["Ga", 0.8335, 0.4991, 0.5559], ["Ga", 0.0, 0.833, 0.5545], ["Ga", 1.0, 0.3336, 0.5554], ["N", 0.0, 0.5, 0.5418], ["N", 0.1667, 0.8333, 0.5418], ["N", 0.0, 0.0, 0.5418], ["N", 0.1667, 0.3333, 0.5418], ["N", 0.3333, 0.6667, 0.5418], ["N", 0.3333, 0.1667, 0.5418], ["N", 0.5, 0.5, 0.5418], ["N", 0.6667, 0.8333, 0.5418], ["N", 0.5, 0.0, 0.5418], ["N", 0.6667, 0.3333, 0.5418], ["N", 0.8333, 0.6667, 0.5418], ["N", 0.8333, 0.1667, 0.5418], ["Ga", 0.0, 0.5, 0.4991], ["Ga", 0.1667, 0.8333, 0.4991], ["Ga", 0.0, 0.0, 0.4991], ["Ga", 0.1667, 0.3333, 0.4991], ["Ga", 0.3333, 0.6667, 0.4991], ["Ga", 0.3333, 0.1667, 0.4991], ["Ga", 0.5, 0.5, 0.4991], ["Ga", 0.6667, 0.8333, 0.4991], ["Ga", 0.5, 0.0, 0.4991], ["Ga", 0.6667, 0.3333, 0.4991], ["Ga", 0.8333, 0.6667, 0.4991], ["Ga", 0.8333, 0.1667, 0.4991], ["N", 0.1667, 0.6667, 0.4851], ["N", 0.3333, 1.0, 0.4851], ["N", 0.1667, 0.1667, 0.4851], ["N", 0.3333, 0.5, 0.4851], ["N", 0.5, 0.8333, 0.4851], ["N", 0.5, 0.3333, 0.4851], ["N", 0.6667, 0.6667, 0.4851], ["N", 0.8333, 1.0, 0.4851], ["N", 0.6667, 0.1667, 0.4851], ["N", 0.8333, 0.5, 0.4851], ["N", 0.0, 0.8333, 0.4851], ["N", 1.0, 0.3333, 0.4851], ["Ga", 0.1667, 0.6667, 0.4424], ["Ga", 0.3333, 1.0, 0.4424], ["Ga", 0.1667, 0.1667, 0.4424], ["Ga", 0.3333, 0.5, 0.4424], ["Ga", 0.5, 0.8333, 0.4424], ["Ga", 0.5, 0.3333, 0.4424], ["Ga", 0.6667, 0.6667, 0.4424], ["Ga", 0.8333, 1.0, 0.4424], ["Ga", 0.6667, 0.1667, 0.4424], ["Ga", 0.8333, 0.5, 0.4424], ["Ga", 0.0, 0.8333, 0.4424], ["Ga", 1.0, 0.3333, 0.4424], ["N", 0.0, 0.5, 0.4284], ["N", 0.1667, 0.8333, 0.4284], ["N", 0.0, 0.0, 0.4284], ["N", 0.1667, 0.3333, 0.4284], ["N", 0.3333, 0.6667, 0.4284], ["N", 0.3333, 0.1667, 0.4284], ["N", 0.5, 0.5, 0.4284], ["N", 0.6667, 0.8333, 0.4284], ["N", 0.5, 0.0, 0.4284], ["N", 0.6667, 0.3333, 0.4284], ["N", 0.8333, 0.6667, 0.4284], ["N", 0.8333, 0.1667, 0.4284], ["Ga", 0.0, 0.5, 0.3857], ["Ga", 0.1667, 0.8333, 0.3857], ["Ga", 0.0, 0.0, 0.3857], ["Ga", 0.1667, 0.3333, 0.3857], ["Ga", 0.3333, 0.6667, 0.3857], ["Ga", 0.3333, 0.1667, 0.3857], ["Ga", 0.5, 0.5, 0.3857], ["Ga", 0.6667, 0.8333, 0.3857], ["Ga", 0.5, 0.0, 0.3857], ["Ga", 0.6667, 0.3333, 0.3857], ["Ga", 0.8333, 0.6667, 0.3857], ["Ga", 0.8333, 0.1667, 0.3857], ["N", 0.1667, 0.6667, 0.3717], ["N", 0.3333, 1.0, 0.3717], ["N", 0.1667, 0.1667, 0.3717], ["N", 0.3333, 0.5, 0.3717], ["N", 0.5, 0.8333, 0.3717], ["N", 0.5, 0.3333, 0.3717], ["N", 0.6667, 0.6667, 0.3717], ["N", 0.8333, 1.0, 0.3717], ["N", 0.6667, 0.1667, 0.3717], ["N", 0.8333, 0.5, 0.3717], ["N", 0.0, 0.8333, 0.3717], ["N", 1.0, 0.3333, 0.3717], ["H", 0.3333, 1.0, 0.3494], ["H", 0.1667, 0.1667, 0.3494], ["H", 0.3333, 0.5, 0.3494], ["H", 0.5, 0.8333, 0.3494], ["H", 0.6667, 0.6667, 0.3494], ["H", 0.6667, 0.1667, 0.3494], ["H", 0.8333, 0.5, 0.3494], ["H", 0.0, 0.8333, 0.3494], ["H", 1.0, 0.3333, 0.3494], ["Ga", 0.0033, 0.4963, 0.0008], ["Ga", 0.168, 0.8314, 0.0009], ["Ga", 0.9948, 0.9914, 0.0005], ["Ga", 0.1613, 0.3238, 0.0014], ["Ga", 0.3321, 0.6613, 0.0008], ["Ga", 0.3291, 0.1597, 0.9981], ["Ga", 0.4919, 0.496, 0.0012], ["Ga", 0.6625, 0.8316, 0.0032], ["Ga", 0.4976, 0.9948, 0.999], ["Ga", 0.6663, 0.3301, 0.0017], ["Ga", 0.8318, 0.6629, 0.0005], ["Ga", 0.8304, 0.1612, 0.0007], ["N", 0.1654, 0.6646, 0.0148], ["N", 0.3333, 0.9988, 0.0138], ["N", 0.1646, 0.1587, 0.014], ["N", 0.3253, 0.4923, 0.0153], ["N", 0.4962, 0.8308, 0.0155], ["N", 0.4969, 0.328, 0.013], ["N", 0.6643, 0.6625, 0.0134], ["N", 0.8322, 0.9973, 0.0152], ["N", 0.6642, 0.1624, 0.0139], ["N", 0.8336, 0.4976, 0.0137], ["N", 0.9986, 0.827, 0.014], ["N", 0.9958, 0.3272, 0.0144], ["Ga", 0.1671, 0.6669, 0.057], ["Ga", 0.3339, 0.0003, 0.0565], ["Ga", 0.1671, 0.1656, 0.0567], ["Ga", 0.332, 0.4993, 0.0574], ["Ga", 0.499, 0.8335, 0.0574], ["Ga", 0.4989, 0.3319, 0.0564], ["Ga", 0.6665, 0.6659, 0.057], ["Ga", 0.8338, 0.0004, 0.0574], ["Ga", 0.6662, 0.1654, 0.0568], ["Ga", 0.8338, 0.4999, 0.0569], ["Ga", 0.0003, 0.8328, 0.0569], ["Ga", 0.9994, 0.3327, 0.0571], ["N", 0.0, 0.5, 0.0707], ["N", 0.1667, 0.8333, 0.0707], ["N", 0.0, 0.0, 0.0707], ["N", 0.1667, 0.3333, 0.0707], ["N", 0.3333, 0.6667, 0.0707], ["N", 0.3333, 0.1667, 0.0707], ["N", 0.5, 0.5, 0.0707], ["N", 0.6667, 0.8333, 0.0707], ["N", 0.5, 0.0, 0.0707], ["N", 0.6667, 0.3333, 0.0707], ["N", 0.8333, 0.6667, 0.0707], ["N", 0.8333, 0.1667, 0.0707], ["Ga", 0.0, 0.5, 0.1134], ["Ga", 0.1667, 0.8333, 0.1134], ["Ga", 0.0, 0.0, 0.1134], ["Ga", 0.1667, 0.3333, 0.1134], ["Ga", 0.3333, 0.6667, 0.1134], ["Ga", 0.3333, 0.1667, 0.1134], ["Ga", 0.5, 0.5, 0.1134], ["Ga", 0.6667, 0.8333, 0.1134], ["Ga", 0.5, 0.0, 0.1134], ["Ga", 0.6667, 0.3333, 0.1134], ["Ga", 0.8333, 0.6667, 0.1134], ["Ga", 0.8333, 0.1667, 0.1134], ["N", 0.1667, 0.6667, 0.1274], ["N", 0.3333, 1.0, 0.1274], ["N", 0.1667, 0.1667, 0.1274], ["N", 0.3333, 0.5, 0.1274], ["N", 0.5, 0.8333, 0.1274], ["N", 0.5, 0.3333, 0.1274], ["N", 0.6667, 0.6667, 0.1274], ["N", 0.8333, 1.0, 0.1274], ["N", 0.6667, 0.1667, 0.1274], ["N", 0.8333, 0.5, 0.1274], ["N", 0.0, 0.8333, 0.1274], ["N", 1.0, 0.3333, 0.1274], ["Ga", 0.1667, 0.6667, 0.1701], ["Ga", 0.3333, 1.0, 0.1701], ["Ga", 0.1667, 0.1667, 0.1701], ["Ga", 0.3333, 0.5, 0.1701], ["Ga", 0.5, 0.8333, 0.1701], ["Ga", 0.5, 0.3333, 0.1701], ["Ga", 0.6667, 0.6667, 0.1701], ["Ga", 0.8333, 1.0, 0.1701], ["Ga", 0.6667, 0.1667, 0.1701], ["Ga", 0.8333, 0.5, 0.1701], ["Ga", 0.0, 0.8333, 0.1701], ["Ga", 1.0, 0.3333, 0.1701], ["N", 0.0, 0.5, 0.184], ["N", 0.1667, 0.8333, 0.184], ["N", 0.0, 0.0, 0.184], ["N", 0.1667, 0.3333, 0.184], ["N", 0.3333, 0.6667, 0.184], ["N", 0.3333, 0.1667, 0.184], ["N", 0.5, 0.5, 0.184], ["N", 0.6667, 0.8333, 0.184], ["N", 0.5, 0.0, 0.184], ["N", 0.6667, 0.3333, 0.184], ["N", 0.8333, 0.6667, 0.184], ["N", 0.8333, 0.1667, 0.184], ["Ga", 0.0, 0.5, 0.2268], ["Ga", 0.1667, 0.8333, 0.2268], ["Ga", 0.0, 0.0, 0.2268], ["Ga", 0.1667, 0.3333, 0.2268], ["Ga", 0.3333, 0.6667, 0.2268], ["Ga", 0.3333, 0.1667, 0.2268], ["Ga", 0.5, 0.5, 0.2268], ["Ga", 0.6667, 0.8333, 0.2268], ["Ga", 0.5, 0.0, 0.2268], ["Ga", 0.6667, 0.3333, 0.2268], ["Ga", 0.8333, 0.6667, 0.2268], ["Ga", 0.8333, 0.1667, 0.2268], ["N", 0.1667, 0.6667, 0.2407], ["N", 0.3333, 1.0, 0.2407], ["N", 0.1667, 0.1667, 0.2407], ["N", 0.3333, 0.5, 0.2407], ["N", 0.5, 0.8333, 0.2407], ["N", 0.5, 0.3333, 0.2407], ["N", 0.6667, 0.6667, 0.2407], ["N", 0.8333, 1.0, 0.2407], ["N", 0.6667, 0.1667, 0.2407], ["N", 0.8333, 0.5, 0.2407], ["N", 0.0, 0.8333, 0.2407], ["N", 1.0, 0.3333, 0.2407], ["H", 0.3333, 1.0, 0.263], ["H", 0.1667, 0.1667, 0.263], ["H", 0.3333, 0.5, 0.263], ["H", 0.5, 0.8333, 0.263], ["H", 0.6667, 0.6667, 0.263], ["H", 0.6667, 0.1667, 0.263], ["H", 0.8333, 0.5, 0.263], ["H", 0.0, 0.8333, 0.263], ["H", 1.0, 0.3333, 0.263], ["O", 0.3351, 0.0908, 0.7042], ["Al", 0.4149, 0.4075, 0.7313], ["Al", 0.6638, 0.1624, 0.9432], ["Al", 0.4728, 0.8169, 0.7757], ["N", 0.1516, 0.7248, 0.8062], ["O", 0.3424, 0.1659, 0.888], ["N", 0.8039, 0.8864, 0.9123], ["O", 0.0285, 0.2374, 0.8528], ["Al", 0.6521, 0.8167, 0.8837], ["Al", 0.1841, 0.6359, 0.6734], ["O", 0.7246, 0.3406, 0.6538], ["N", 0.0165, 0.5021, 0.9588], ["N", 0.642, 0.5855, 0.803], ["O", 0.9409, 0.9562, 0.6484], ["Si", 0.4142, 0.3313, 0.8794], ["Al", 0.2363, 0.2518, 0.676], ["N", 0.1148, 0.1637, 0.8044], ["O", 0.4808, 0.5415, 0.7574], ["N", 0.338, 0.6685, 0.9602], ["Si", 0.0791, 0.7636, 0.8355], ["N", 0.7385, 0.1042, 0.7074], ["O", 0.6922, 0.3353, 0.9599], ["Si", 0.8107, 0.981, 0.6611], ["O", 0.3228, 0.7926, 0.7553], ["Al", 0.3518, 0.7774, 0.7156], ["Si", 0.5012, 0.913, 0.8417], ["Al", 0.0745, 0.3856, 0.9389], ["N", 0.4682, 0.4304, 0.9096], ["O", 0.4556, 0.472, 0.9622], ["Al", 0.4052, 0.5478, 0.9251], ["N", 0.7598, 0.472, 0.7592], ["N", 0.6407, 0.9574, 0.864], ["Al", 0.2021, 0.3219, 0.8298], ["O", 0.9424, 0.9514, 0.8528], ["Al", 0.947, 0.3246, 0.8281], ["O", 0.1314, 0.3557, 0.7556], ["Al", 0.771, 0.7411, 0.8259], ["N", 0.3733, 0.3682, 0.8101], ["O", 0.8998, 0.4342, 0.8038], ["O", 0.1943, 0.835, 0.9594], ["N", 0.9717, 0.9747, 0.9594], ["Al", 0.3442, 0.7656, 0.8912], ["O", 0.0295, 0.7067, 0.7575], ["N", 0.3137, 0.1484, 0.9541], ["Si", 0.714, 0.4254, 0.7225], ["N", 0.8791, 0.1641, 0.8038], ["Al", 0.338, 0.989, 0.9405], ["Al", 0.994, 0.8422, 0.6658], ["O", 0.0956, 0.1226, 0.6974], ["O", 0.0114, 0.3076, 0.7014], ["O", 0.8414, 0.6502, 0.9579], ["Al", 0.9678, 0.956, 0.8891], ["O", 0.7988, 0.7336, 0.7478], ["O", 0.6583, 0.8541, 0.9631], ["O", 0.8152, 0.2914, 0.8561], ["N", 0.5012, 0.9991, 0.9567], ["Al", 0.3276, 0.9994, 0.6717], ["Al", 0.1662, 0.4218, 0.7206], ["Al", 0.1995, 0.8347, 0.7713], ["O", 0.5885, 0.4633, 0.7224], ["O", 0.1685, 0.9039, 0.8544], ["O", 0.8104, 0.9348, 0.695], ["N", 0.5327, 0.9576, 0.804], ["Al", 0.4979, 0.8218, 0.9459], ["Al", 0.9143, 0.1233, 0.7127], ["O", 0.3202, 0.6301, 0.6538], ["Al", 0.9472, 0.0588, 0.8245], ["Al", 0.6334, 0.9067, 0.7138], ["Al", 0.8083, 0.8858, 0.7635], ["Al", 0.2514, 0.6411, 0.8217], ["Al", 0.0666, 0.0014, 0.725], ["O", 0.0035, 0.8419, 0.7046], ["O", 0.6401, 0.2661, 0.7094], ["N", 0.8398, 0.1508, 0.6528], ["Al", 0.0221, 0.6728, 0.8946], ["O", 0.1163, 0.2755, 0.9615], ["O", 0.3341, 0.2395, 0.7511], ["N", 0.0189, 0.4991, 0.6554], ["N", 0.4835, 0.7368, 0.9097], ["O", 0.682, 0.7165, 0.8586], ["O", 0.4924, 0.9507, 0.7165], ["Al", 0.6545, 0.1291, 0.8697], ["O", 0.024, 0.6351, 0.8587], ["O", 0.5421, 0.3749, 0.8577], ["O", 0.2055, 0.5927, 0.7101], ["N", 0.954, 0.0495, 0.7472], ["O", 0.1464, 0.4551, 0.8249], ["N", 0.6792, 0.2039, 0.9062], ["Al", 0.5535, 0.4084, 0.8212], ["Al", 0.0249, 0.2008, 0.7747], ["Al", 0.6132, 0.1193, 0.7322], ["O", 0.3455, 0.9319, 0.904], ["O", 0.6626, 0.8661, 0.6484], ["O", 0.1471, 0.308, 0.6504], ["Al", 0.4435, 0.3314, 0.9413], ["O", 0.0831, 0.1286, 0.9067], ["O", 0.8226, 0.8925, 0.8025], ["Al", 0.1163, 0.2924, 0.8878], ["O", 0.3167, 0.1735, 0.6546], ["Si", 0.3449, 0.1028, 0.7387], ["N", 0.8544, 0.5422, 0.7042], ["O", 0.7214, 0.1892, 0.7644], ["Al", 0.7434, 0.3361, 0.7832], ["O", 0.4897, 0.7305, 0.7035], ["O", 0.3938, 0.6616, 0.7981], ["O", 0.5139, 0.5356, 0.6538], ["O", 0.593, 0.2809, 0.8054], ["O", 0.2686, 0.8149, 0.685], ["O", 0.4726, 0.1069, 0.7551], ["O", 0.882, 0.6723, 0.6505], ["O", 0.9775, 0.3154, 0.9066], ["N", 0.3149, 0.4138, 0.7008], ["Al", 0.1312, 0.132, 0.9441], ["Al", 0.281, 0.1953, 0.7915], ["Al", 0.8914, 0.8066, 0.9362], ["N", 0.3543, 0.76, 0.8517], ["Al", 0.9183, 0.6913, 0.7282], ["O", 0.1884, 0.9726, 0.7487], ["Al", 0.8146, 0.9877, 0.9453], ["O", 0.9274, 0.7202, 0.8178], ["O", 0.8068, 0.1396, 0.9588], ["O", 0.224, 0.4385, 0.9164], ["Al", 0.8475, 0.4945, 0.9465], ["Al", 0.4559, 0.5442, 0.7949], ["O", 0.1608, 0.8992, 0.6499], ["N", 0.4832, 0.0628, 0.8491], ["Al", 0.4763, 0.0949, 0.8089], ["O", 0.3076, 0.0529, 0.799], ["Al", 0.8605, 0.5111, 0.6663], ["Al", 0.9585, 0.6066, 0.7902], ["Al", 0.6809, 0.1745, 0.6751], ["Al", 0.7119, 0.0496, 0.7858], ["Al", 0.182, 0.6711, 0.9481], ["Al", 0.8438, 0.3455, 0.893], ["O", 0.001, 0.8161, 0.9067], ["O", 0.2775, 0.3432, 0.8665], ["O", 0.8781, 0.5118, 0.9086], ["O", 0.505, 0.0564, 0.6558], ["Al", 0.0016, 0.3211, 0.6635], ["N", 0.6476, 0.8952, 0.757], ["Al", 0.4258, 0.5841, 0.678], ["Al", 0.33, 0.0197, 0.8712], ["Al", 0.6612, 0.5701, 0.7619], ["O", 0.1718, 0.6722, 0.9095]]}, "structure_after_r2scan": {"lattice_angstrom": [[9.567, 5.524, 0.0], [-9.567, 5.524, 0.0], [0.0, 0.0, 45.812]], "sites_fractional": [["Ga", 0.006, 0.5052, 0.6129], ["Ga", 0.1671, 0.8446, 0.6112], ["Ga", 0.996, 0.0003, 0.6088], ["Ga", 0.1678, 0.3334, 0.6104], ["Ga", 0.3343, 0.6645, 0.6137], ["Ga", 0.3332, 0.1736, 0.6143], ["Ga", 0.5029, 0.5064, 0.615], ["Ga", 0.6624, 0.8339, 0.6097], ["Ga", 0.5019, 0.0069, 0.6147], ["Ga", 0.6713, 0.3341, 0.6134], ["Ga", 0.8359, 0.6696, 0.6103], ["Ga", 0.8333, 0.1659, 0.6109], ["N", 0.1707, 0.6753, 0.5997], ["N", 0.3375, 0.0083, 0.5991], ["N", 0.1657, 0.1659, 0.5976], ["N", 0.3345, 0.5007, 0.5981], ["N", 0.4937, 0.8357, 0.599], ["N", 0.5045, 0.3384, 0.6005], ["N", 0.669, 0.6694, 0.5981], ["N", 0.8312, 0.001, 0.5958], ["N", 0.6667, 0.1673, 0.5984], ["N", 0.8364, 0.5016, 0.5983], ["N", 0.9998, 0.8359, 0.5964], ["N", 0.0011, 0.3368, 0.5979], ["Ga", 0.1676, 0.6679, 0.5565], ["Ga", 0.3348, 0.0019, 0.5565], ["Ga", 0.1673, 0.1667, 0.5554], ["Ga", 0.3342, 0.5005, 0.5559], ["Ga", 0.498, 0.834, 0.5562], ["Ga", 0.5008, 0.3344, 0.5572], ["Ga", 0.6665, 0.6664, 0.5558], ["Ga", 0.833, 0.0004, 0.5545], ["Ga", 0.666, 0.1664, 0.556], ["Ga", 0.8336, 0.4995, 0.5559], ["Ga", 1.0, 0.8333, 0.5547], ["Ga", 0.0, 0.3339, 0.5556], ["N", 0.0, 0.5, 0.5418], ["N", 0.1667, 0.8333, 0.5418], ["N", 0.0, 0.0, 0.5418], ["N", 0.1667, 0.3333, 0.5418], ["N", 0.3333, 0.6667, 0.5418], ["N", 0.3333, 0.1667, 0.5418], ["N", 0.5, 0.5, 0.5418], ["N", 0.6667, 0.8333, 0.5418], ["N", 0.5, 0.0, 0.5418], ["N", 0.6667, 0.3333, 0.5418], ["N", 0.8333, 0.6667, 0.5418], ["N", 0.8333, 0.1667, 0.5418], ["Ga", 0.0, 0.5, 0.4991], ["Ga", 0.1667, 0.8333, 0.4991], ["Ga", 0.0, 0.0, 0.4991], ["Ga", 0.1667, 0.3333, 0.4991], ["Ga", 0.3333, 0.6667, 0.4991], ["Ga", 0.3333, 0.1667, 0.4991], ["Ga", 0.5, 0.5, 0.4991], ["Ga", 0.6667, 0.8333, 0.4991], ["Ga", 0.5, 0.0, 0.4991], ["Ga", 0.6667, 0.3333, 0.4991], ["Ga", 0.8333, 0.6667, 0.4991], ["Ga", 0.8333, 0.1667, 0.4991], ["N", 0.1667, 0.6667, 0.4851], ["N", 0.3333, 1.0, 0.4851], ["N", 0.1667, 0.1667, 0.4851], ["N", 0.3333, 0.5, 0.4851], ["N", 0.5, 0.8333, 0.4851], ["N", 0.5, 0.3333, 0.4851], ["N", 0.6667, 0.6667, 0.4851], ["N", 0.8333, 1.0, 0.4851], ["N", 0.6667, 0.1667, 0.4851], ["N", 0.8333, 0.5, 0.4851], ["N", 0.0, 0.8333, 0.4851], ["N", 1.0, 0.3333, 0.4851], ["Ga", 0.1667, 0.6667, 0.4424], ["Ga", 0.3333, 1.0, 0.4424], ["Ga", 0.1667, 0.1667, 0.4424], ["Ga", 0.3333, 0.5, 0.4424], ["Ga", 0.5, 0.8333, 0.4424], ["Ga", 0.5, 0.3333, 0.4424], ["Ga", 0.6667, 0.6667, 0.4424], ["Ga", 0.8333, 1.0, 0.4424], ["Ga", 0.6667, 0.1667, 0.4424], ["Ga", 0.8333, 0.5, 0.4424], ["Ga", 0.0, 0.8333, 0.4424], ["Ga", 1.0, 0.3333, 0.4424], ["N", 0.0, 0.5, 0.4284], ["N", 0.1667, 0.8333, 0.4284], ["N", 0.0, 0.0, 0.4284], ["N", 0.1667, 0.3333, 0.4284], ["N", 0.3333, 0.6667, 0.4284], ["N", 0.3333, 0.1667, 0.4284], ["N", 0.5, 0.5, 0.4284], ["N", 0.6667, 0.8333, 0.4284], ["N", 0.5, 0.0, 0.4284], ["N", 0.6667, 0.3333, 0.4284], ["N", 0.8333, 0.6667, 0.4284], ["N", 0.8333, 0.1667, 0.4284], ["Ga", 0.0, 0.5, 0.3857], ["Ga", 0.1667, 0.8333, 0.3857], ["Ga", 0.0, 0.0, 0.3857], ["Ga", 0.1667, 0.3333, 0.3857], ["Ga", 0.3333, 0.6667, 0.3857], ["Ga", 0.3333, 0.1667, 0.3857], ["Ga", 0.5, 0.5, 0.3857], ["Ga", 0.6667, 0.8333, 0.3857], ["Ga", 0.5, 0.0, 0.3857], ["Ga", 0.6667, 0.3333, 0.3857], ["Ga", 0.8333, 0.6667, 0.3857], ["Ga", 0.8333, 0.1667, 0.3857], ["N", 0.1667, 0.6667, 0.3717], ["N", 0.3333, 1.0, 0.3717], ["N", 0.1667, 0.1667, 0.3717], ["N", 0.3333, 0.5, 0.3717], ["N", 0.5, 0.8333, 0.3717], ["N", 0.5, 0.3333, 0.3717], ["N", 0.6667, 0.6667, 0.3717], ["N", 0.8333, 1.0, 0.3717], ["N", 0.6667, 0.1667, 0.3717], ["N", 0.8333, 0.5, 0.3717], ["N", 0.0, 0.8333, 0.3717], ["N", 1.0, 0.3333, 0.3717], ["H", 0.3333, 1.0, 0.3494], ["H", 0.1667, 0.1667, 0.3494], ["H", 0.3333, 0.5, 0.3494], ["H", 0.5, 0.8333, 0.3494], ["H", 0.6667, 0.6667, 0.3494], ["H", 0.6667, 0.1667, 0.3494], ["H", 0.8333, 0.5, 0.3494], ["H", 0.0, 0.8333, 0.3494], ["H", 1.0, 0.3333, 0.3494], ["Ga", 0.0056, 0.4977, 0.0005], ["Ga", 0.17, 0.8332, 0.0009], ["Ga", 0.9964, 0.9927, 0.0003], ["Ga", 0.1632, 0.3253, 0.001], ["Ga", 0.3345, 0.663, 0.0006], ["Ga", 0.331, 0.1621, 0.9978], ["Ga", 0.4934, 0.4964, 0.0009], ["Ga", 0.6642, 0.8329, 0.003], ["Ga", 0.4996, 0.997, 0.9989], ["Ga", 0.669, 0.3318, 0.0015], ["Ga", 0.8338, 0.6644, 0.0002], ["Ga", 0.8318, 0.1622, 0.0004], ["N", 0.1674, 0.6662, 0.0148], ["N", 0.335, 0.0007, 0.0138], ["N", 0.1662, 0.1604, 0.014], ["N", 0.327, 0.4934, 0.0152], ["N", 0.4983, 0.8326, 0.0155], ["N", 0.4994, 0.3292, 0.0131], ["N", 0.6659, 0.6635, 0.0133], ["N", 0.8338, 0.9987, 0.0151], ["N", 0.6664, 0.164, 0.0141], ["N", 0.8361, 0.4996, 0.0138], ["N", 0.0003, 0.8284, 0.014], ["N", 0.9975, 0.3282, 0.0143], ["Ga", 0.1671, 0.6669, 0.0569], ["Ga", 0.3341, 0.0007, 0.0564], ["Ga", 0.1672, 0.1659, 0.0565], ["Ga", 0.332, 0.4994, 0.0571], ["Ga", 0.4991, 0.8337, 0.0572], ["Ga", 0.4991, 0.332, 0.0562], ["Ga", 0.6667, 0.666, 0.0567], ["Ga", 0.8339, 0.0006, 0.0572], ["Ga", 0.6663, 0.1656, 0.0567], ["Ga", 0.8342, 0.5003, 0.0567], ["Ga", 0.0004, 0.8328, 0.0567], ["Ga", 0.9997, 0.3326, 0.0568], ["N", 0.0, 0.5, 0.0707], ["N", 0.1667, 0.8333, 0.0707], ["N", 0.0, 0.0, 0.0707], ["N", 0.1667, 0.3333, 0.0707], ["N", 0.3333, 0.6667, 0.0707], ["N", 0.3333, 0.1667, 0.0707], ["N", 0.5, 0.5, 0.0707], ["N", 0.6667, 0.8333, 0.0707], ["N", 0.5, 0.0, 0.0707], ["N", 0.6667, 0.3333, 0.0707], ["N", 0.8333, 0.6667, 0.0707], ["N", 0.8333, 0.1667, 0.0707], ["Ga", 0.0, 0.5, 0.1134], ["Ga", 0.1667, 0.8333, 0.1134], ["Ga", 0.0, 0.0, 0.1134], ["Ga", 0.1667, 0.3333, 0.1134], ["Ga", 0.3333, 0.6667, 0.1134], ["Ga", 0.3333, 0.1667, 0.1134], ["Ga", 0.5, 0.5, 0.1134], ["Ga", 0.6667, 0.8333, 0.1134], ["Ga", 0.5, 0.0, 0.1134], ["Ga", 0.6667, 0.3333, 0.1134], ["Ga", 0.8333, 0.6667, 0.1134], ["Ga", 0.8333, 0.1667, 0.1134], ["N", 0.1667, 0.6667, 0.1274], ["N", 0.3333, 1.0, 0.1274], ["N", 0.1667, 0.1667, 0.1274], ["N", 0.3333, 0.5, 0.1274], ["N", 0.5, 0.8333, 0.1274], ["N", 0.5, 0.3333, 0.1274], ["N", 0.6667, 0.6667, 0.1274], ["N", 0.8333, 1.0, 0.1274], ["N", 0.6667, 0.1667, 0.1274], ["N", 0.8333, 0.5, 0.1274], ["N", 0.0, 0.8333, 0.1274], ["N", 1.0, 0.3333, 0.1274], ["Ga", 0.1667, 0.6667, 0.1701], ["Ga", 0.3333, 1.0, 0.1701], ["Ga", 0.1667, 0.1667, 0.1701], ["Ga", 0.3333, 0.5, 0.1701], ["Ga", 0.5, 0.8333, 0.1701], ["Ga", 0.5, 0.3333, 0.1701], ["Ga", 0.6667, 0.6667, 0.1701], ["Ga", 0.8333, 1.0, 0.1701], ["Ga", 0.6667, 0.1667, 0.1701], ["Ga", 0.8333, 0.5, 0.1701], ["Ga", 0.0, 0.8333, 0.1701], ["Ga", 1.0, 0.3333, 0.1701], ["N", 0.0, 0.5, 0.184], ["N", 0.1667, 0.8333, 0.184], ["N", 0.0, 0.0, 0.184], ["N", 0.1667, 0.3333, 0.184], ["N", 0.3333, 0.6667, 0.184], ["N", 0.3333, 0.1667, 0.184], ["N", 0.5, 0.5, 0.184], ["N", 0.6667, 0.8333, 0.184], ["N", 0.5, 0.0, 0.184], ["N", 0.6667, 0.3333, 0.184], ["N", 0.8333, 0.6667, 0.184], ["N", 0.8333, 0.1667, 0.184], ["Ga", 0.0, 0.5, 0.2268], ["Ga", 0.1667, 0.8333, 0.2268], ["Ga", 0.0, 0.0, 0.2268], ["Ga", 0.1667, 0.3333, 0.2268], ["Ga", 0.3333, 0.6667, 0.2268], ["Ga", 0.3333, 0.1667, 0.2268], ["Ga", 0.5, 0.5, 0.2268], ["Ga", 0.6667, 0.8333, 0.2268], ["Ga", 0.5, 0.0, 0.2268], ["Ga", 0.6667, 0.3333, 0.2268], ["Ga", 0.8333, 0.6667, 0.2268], ["Ga", 0.8333, 0.1667, 0.2268], ["N", 0.1667, 0.6667, 0.2407], ["N", 0.3333, 1.0, 0.2407], ["N", 0.1667, 0.1667, 0.2407], ["N", 0.3333, 0.5, 0.2407], ["N", 0.5, 0.8333, 0.2407], ["N", 0.5, 0.3333, 0.2407], ["N", 0.6667, 0.6667, 0.2407], ["N", 0.8333, 1.0, 0.2407], ["N", 0.6667, 0.1667, 0.2407], ["N", 0.8333, 0.5, 0.2407], ["N", 0.0, 0.8333, 0.2407], ["N", 1.0, 0.3333, 0.2407], ["H", 0.3333, 1.0, 0.263], ["H", 0.1667, 0.1667, 0.263], ["H", 0.3333, 0.5, 0.263], ["H", 0.5, 0.8333, 0.263], ["H", 0.6667, 0.6667, 0.263], ["H", 0.6667, 0.1667, 0.263], ["H", 0.8333, 0.5, 0.263], ["H", 0.0, 0.8333, 0.263], ["H", 1.0, 0.3333, 0.263], ["O", 0.3313, 0.0956, 0.703], ["Al", 0.4175, 0.4111, 0.7295], ["Al", 0.6674, 0.1662, 0.9429], ["Al", 0.4724, 0.8235, 0.7758], ["N", 0.1612, 0.7378, 0.8074], ["O", 0.3529, 0.1767, 0.8901], ["N", 0.807, 0.8907, 0.9124], ["O", 0.0316, 0.2418, 0.8523], ["Al", 0.6557, 0.8238, 0.8836], ["Al", 0.182, 0.6383, 0.6739], ["O", 0.7262, 0.3427, 0.6527], ["N", 0.0209, 0.5052, 0.9586], ["N", 0.6456, 0.593, 0.8044], ["O", 0.9359, 0.9546, 0.6485], ["Si", 0.4198, 0.3399, 0.8794], ["Al", 0.2325, 0.2532, 0.6763], ["N", 0.1162, 0.1664, 0.804], ["O", 0.4925, 0.5412, 0.7566], ["N", 0.3415, 0.6712, 0.96], ["Si", 0.0891, 0.7776, 0.8368], ["N", 0.7367, 0.1031, 0.7065], ["O", 0.7004, 0.3379, 0.9604], ["Si", 0.807, 0.9818, 0.6619], ["O", 0.3223, 0.801, 0.7556], ["Al", 0.349, 0.7816, 0.716], ["Si", 0.5048, 0.9198, 0.842], ["Al", 0.0795, 0.3895, 0.9383], ["N", 0.4736, 0.4407, 0.9092], ["O", 0.455, 0.4702, 0.9622], ["Al", 0.4085, 0.554, 0.9244], ["N", 0.7303, 0.4615, 0.7555], ["N", 0.6457, 0.9652, 0.8639], ["Al", 0.2035, 0.3256, 0.8292], ["O", 0.9427, 0.9554, 0.8526], ["Al", 0.9475, 0.3297, 0.8273], ["O", 0.1272, 0.361, 0.7562], ["Al", 0.7769, 0.75, 0.8271], ["N", 0.3753, 0.372, 0.8093], ["O", 0.8973, 0.4427, 0.8019], ["O", 0.1972, 0.8375, 0.9597], ["N", 0.9736, 0.976, 0.9593], ["Al", 0.348, 0.7707, 0.8912], ["O", 0.0275, 0.711, 0.7593], ["N", 0.3146, 0.1507, 0.954], ["Si", 0.6972, 0.4253, 0.7188], ["N", 0.8797, 0.1693, 0.8034], ["Al", 0.3406, 0.9928, 0.9407], ["Al", 0.9904, 0.8424, 0.6665], ["O", 0.0897, 0.122, 0.697], ["O", 0.0082, 0.3094, 0.7018], ["O", 0.8448, 0.6525, 0.9579], ["Al", 0.969, 0.9592, 0.8887], ["O", 0.8003, 0.7392, 0.7485], ["O", 0.6604, 0.8563, 0.9631], ["O", 0.8192, 0.2992, 0.8558], ["N", 0.5042, 0.0029, 0.9566], ["Al", 0.3253, 0.0002, 0.6717], ["Al", 0.1622, 0.4254, 0.7211], ["Al", 0.2042, 0.8497, 0.7724], ["O", 0.5685, 0.4499, 0.7115], ["O", 0.1754, 0.919, 0.8555], ["O", 0.806, 0.9317, 0.6954], ["N", 0.5331, 0.9635, 0.8042], ["Al", 0.5008, 0.8254, 0.9458], ["Al", 0.912, 0.1252, 0.713], ["O", 0.3173, 0.6323, 0.6539], ["Al", 0.9477, 0.0642, 0.8244], ["Al", 0.6301, 0.9076, 0.714], ["Al", 0.8075, 0.8912, 0.7639], ["Al", 0.2564, 0.6471, 0.822], ["Al", 0.0619, 0.0018, 0.7248], ["O", 0.0006, 0.8408, 0.705], ["O", 0.6404, 0.2647, 0.7067], ["N", 0.8381, 0.1521, 0.6527], ["Al", 0.0267, 0.6773, 0.895], ["O", 0.1189, 0.278, 0.9611], ["O", 0.3314, 0.2437, 0.7501], ["N", 0.0182, 0.5007, 0.6552], ["N", 0.4868, 0.743, 0.9096], ["O", 0.6863, 0.7216, 0.8596], ["O", 0.4906, 0.9537, 0.7159], ["Al", 0.6577, 0.136, 0.8696], ["O", 0.036, 0.6464, 0.8592], ["O", 0.5452, 0.379, 0.8574], ["O", 0.2018, 0.5966, 0.7106], ["N", 0.9529, 0.0536, 0.7472], ["O", 0.1469, 0.461, 0.8246], ["N", 0.6834, 0.2103, 0.9061], ["Al", 0.5551, 0.413, 0.8211], ["Al", 0.0246, 0.2043, 0.7746], ["Al", 0.6132, 0.1237, 0.7312], ["O", 0.348, 0.936, 0.9045], ["O", 0.66, 0.8695, 0.6482], ["O", 0.1431, 0.3086, 0.6503], ["Al", 0.4407, 0.3334, 0.9398], ["O", 0.0859, 0.1314, 0.9065], ["O", 0.8252, 0.8973, 0.8027], ["Al", 0.1189, 0.2947, 0.8871], ["O", 0.3123, 0.1776, 0.6538], ["Si", 0.3438, 0.1086, 0.7375], ["N", 0.8503, 0.544, 0.7038], ["O", 0.7218, 0.1952, 0.7634], ["Al", 0.7395, 0.3436, 0.7811], ["O", 0.4859, 0.7315, 0.7039], ["O", 0.3947, 0.6649, 0.7972], ["O", 0.5103, 0.5422, 0.6529], ["O", 0.593, 0.2846, 0.8051], ["O", 0.2661, 0.8176, 0.685], ["O", 0.4735, 0.1153, 0.7533], ["O", 0.882, 0.6738, 0.65], ["O", 0.9812, 0.3188, 0.9063], ["N", 0.3073, 0.4165, 0.7006], ["Al", 0.1321, 0.1335, 0.9438], ["Al", 0.2819, 0.1988, 0.7905], ["Al", 0.8915, 0.8082, 0.9357], ["N", 0.3596, 0.765, 0.8519], ["Al", 0.9152, 0.6888, 0.7291], ["O", 0.1876, 0.9773, 0.7477], ["Al", 0.8168, 0.9897, 0.9452], ["O", 0.9361, 0.7313, 0.8195], ["O", 0.8087, 0.1409, 0.9588], ["O", 0.2278, 0.443, 0.9158], ["Al", 0.8512, 0.4967, 0.9462], ["Al", 0.4581, 0.5478, 0.7942], ["O", 0.1575, 0.9017, 0.6498], ["N", 0.4857, 0.0695, 0.8495], ["Al", 0.4764, 0.0997, 0.8094], ["O", 0.307, 0.0515, 0.7973], ["Al", 0.8599, 0.5128, 0.6663], ["Al", 0.9749, 0.6218, 0.7932], ["Al", 0.6791, 0.1759, 0.6749], ["Al", 0.7115, 0.058, 0.7854], ["Al", 0.1859, 0.6747, 0.9482], ["Al", 0.8484, 0.3499, 0.8927], ["O", 0.0027, 0.8189, 0.9067], ["O", 0.2803, 0.3452, 0.8661], ["O", 0.8827, 0.5161, 0.9085], ["O", 0.5016, 0.058, 0.6549], ["Al", 0.9991, 0.3224, 0.664], ["N", 0.6467, 0.9001, 0.7573], ["Al", 0.4238, 0.5858, 0.6785], ["Al", 0.337, 0.0298, 0.8726], ["Al", 0.6695, 0.5812, 0.7648], ["O", 0.176, 0.6764, 0.9099]]}, "definitions": "The barrier for holes is the channel's valence edge less the insulator's, and that for electrons is the insulator's conduction edge less the channel's. By our own rule, the glass's valence edge passes over one filled level for every 20 anions, which in oxides usually puts it 0.2 to 0.7 eV under the highest, and with nitrogen can put it further. Its conduction edge passes over up to as many empty levels that are spread over fewer than ten atoms.", "run_times": ["r²SCAN and HSE06 on the channel's crystal (4 atoms): 11 s on 16 vCPUs (Intel Xeon).", "melt, quench and vibrations of the glass with PET-MAD, 6 runs (129 atoms): 1,399 to 3,285 s each on 4 vCPUs (AMD EPYC, Intel Xeon).", "r²SCAN relaxation of the glass in the DFT code, 6 runs (129 atoms): 130 to 382 s each on 16 vCPUs (Intel Xeon).", "levels of the glass in the DFT code, once with HSE06 and twice with dielectric-dependent PBE0, 6 runs (129 atoms): 133 to 316 s each on 16 vCPUs (AMD EPYC, Intel Xeon).", "melt and quench of the insulator on the channel with PET-MAD, 10 runs (312 atoms): 1,296 to 5,108 s each on 16 vCPUs (AMD EPYC, Intel Xeon).", "r²SCAN relaxation of the stack in the DFT code, 10 runs (402 atoms): 342 to 895 s each on 16 vCPUs (AMD EPYC, Intel Xeon)."]}